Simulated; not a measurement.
{"formula": "BiVO4", "space_group": "Pbcn", "property": "point defect", "of": {"defect": "Bi vacancy"}, "method": {"name": "HSE06 supercell at one k-point, with the atoms held where r²SCAN left them after a search in PBEsol, and corrected for its size", "program": "VASP 6.6.1, with our DFT code for the band gap and the permittivities, and pydefect 0.10.1 for the correction", "known_error": "This sort of defect wasn't checked systematically, but donors' levels deeper than 0.1 eV were 0.3 eV from measured ones on average, and anion vacancies' 0.5 eV."}, "notes": ["At a charge of −1 or above, the vacancy's holes can bond the anions around it in many ways. So further starting structures brought those anions together, or moved one towards the empty site. The most promising new structures, if any, were also relaxed in r²SCAN, and count where it finds them clearly lower. A still lower one isn't ruled out.", "Each charge's spin was chosen at a k-point that splits degenerate levels, and in PBEsol unless another came close there, so a higher one may be the true one. Only the nearest neighbours are listed, so longer bonds may be left out.", "The remaining notes are on the crystal's structure and ground state.", "A real form can lie above another if it is made at high pressure or temperature. DFT can also misrank two forms, as r²SCAN puts rutile above anatase, and hcp Co above bcc.", "With spin–orbit coupling a gap in r²SCAN is usually too narrow, so it needn't be nearer the real one than the gap without."], "caution": "Some of these results are doubtful; see the notes after them.", "values": {"host_band_gap_eV": 3.73, "stable_charges": [3, 2, 1, -3], "further_charges_may_be_stable": true, "transition_levels": [{"charges": "+3/+2", "above_valence_band_eV": 0.69, "below_conduction_band_eV": 3.05}, {"charges": "+2/+1", "above_valence_band_eV": 0.87, "below_conduction_band_eV": 2.87}, {"charges": "+1/-3", "above_valence_band_eV": 1.12, "below_conduction_band_eV": 2.61}]}, "structure": {"cell": {"a": 5.023, "b": 11.979, "c": 5.307}, "sites": [["Bi", "4c", 0, 0.1148, 0.25], ["V", "4c", 0, 0.3935, 0.25], ["O", "8d", 0.1467, 0.3076, 0.0436], ["O", "8d", 0.2442, 0.0343, 0.9154]], "relaxed_in": "r²SCAN", "starting_structure": "a measured one from the Crystallography Open Database"}, "ground_state": {"method": "r²SCAN", "program": "our DFT code", "energy_above_hull_meV_per_atom": 8, "magnetic_order": "none"}, "notes_on_the_results": {"notes": ["Charges from +3 to −3 were calculated, in a supercell of 96 atoms whose images lie 10.6 Å apart. There, at one mean-value k-point, away from Γ, VASP relaxed 51 defect structures with PBEsol, and then, with r²SCAN, the best at each charge that the defect held. A relaxation stops, often at its first step in the second functional, once it is predicted to gain under 4 meV more in the first or 8 meV in the second, and that gain is counted. One that runs out of steps may have up to 50 meV left. The size correction (after Kumagai and Oba) uses a static permittivity taken as 34 to 189 by axis. In our DFT code's perturbation theory with r²SCAN a polar vibration is too near zero in frequency to fix the permittivity, and that vibration is taken as real and very soft.", "VASP then ran HSE06 on seven of the defect's structures and on the perfect cell, with the atoms held. Those are the states that were stable in r²SCAN or might become so, and the hybrid hasn't tested any other charge. The valence-band top is the perfect cell's highest level, moved by r²SCAN's step from its k-point to the true top, and the gap of 3.7 eV is HSE06's by our DFT code. These values leave out spin–orbit coupling, which narrows the ground state's gap by 0.16 eV.", "As the Fermi level rises through the gap, the defect's charge goes from +3 to +2, then +1, then −3. (+3/+2) lies 0.69 eV above the valence-band top and 3.05 eV below the conduction-band bottom. (+2/+1) lies 0.87 eV above the valence-band top and 2.87 eV below the conduction-band bottom. (+1/−3) lies 1.12 eV above the valence-band top and 2.61 eV below the conduction-band bottom. It takes more than one electron at once (negative U), and there the charge 0 lies 0.28 eV higher, −1 lies 0.50 eV higher and −2 lies 0.79 eV higher.", "Counting from the valence-band top, the study from r²SCAN's energies, in the same gap, has (+3/+2) at 0.51 eV; (+2/+1) at 0.84 eV; (+1/−3) at 1.00 eV.", "At a charge of −3, its 8 nearest O (at first 2.34 to 2.66 Å away) move about 0.15 Å outwards. At a charge of +1, with two unpaired electrons and 96% of the atoms' spin on two O, one O atom nearby moves 1.6 Å towards the site, and then has 1 O at 1.22 Å, while one other O atom moves 0.9 Å towards the site. At a charge of +2, with one unpaired electron and 74% of the atoms' spin on two O, one O atom nearby moves 2.4 Å, into the empty site, and then has 2 O at 1.34 to 1.38 Å, while one other O atom moves 2.2 Å towards the site. At a charge of +3, one O atom nearby moves 2.3 Å, into the empty site, and then has 2 O at 1.45 Å, while one other O atom moves 2.2 Å towards the site, and 5 atoms have between them formed 3 O–O bonds of 1.45 Å.", "At a charge of +1, HSE06 leaves a force of 1.4 eV/Å, net of any in the perfect cell, on an atom, so that state might gain up to some tenths of an eV by relaxing.", "The study in r²SCAN has these doubts, which the hybrid hasn't tested. With the Fermi level at the valence-band top, V on Bi's site and a distant vacancy of V together cost 2.3 eV less, so there this vacancy may turn into such a pair.", "The charge +2 is stable by only 0.09 eV, which is within this method's error, so it may not be stable at all. In such a compound of Bi and V, HSE06's gap may be too wide as well as too narrow, and the levels' depths err with it.", "The remaining notes are on the crystal's structure and ground state.", "The crystal lies 8 meV per atom above another structure of this formula, one from the Materials Project in space group I4_1/a.", "Without spin–orbit coupling, a wide gap in r²SCAN of an oxide of Bi is typically within about 10% of the measured edge of absorption."]}, "run_times": {"this_property": ["Our DFT code, r²SCAN single point (24 atoms, 32 k-points): 13 s on 4 vCPUs (Intel Xeon 6975P-C).", "Our DFT code, HSE06 single point with band energies (24 atoms, 36 k-points, bands at 6 k-points): 3.5 min on 16 vCPUs (AMD EPYC).", "Our DFT code, r²SCAN single point with band energies (24 atoms, 64 k-points, bands at 4 k-points): 14 s on 4 vCPUs (AMD EPYC 9R45).", "Our DFT code, r²SCAN DFPT Γ-point phonons, permittivity and Born charges with their ground state (24 atoms, 48 k-points, further k-points of its own for the field's response): 6.5 min on 16 vCPUs (Intel Xeon).", "Our DFT code, r²SCAN DFPT Γ-point phonons with their ground state (24 atoms, 192 k-points): 4.4 min on 16 vCPUs (Intel Xeon).", "pydefect, finite-size charge corrections, 70 runs: 2 to 15 s each on 4 vCPUs, summing to 3.9 min.", "Its runs, timed or not, include those on the perfect crystal, and the semilocal search for the defect's structures."]}}